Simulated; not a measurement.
{"formula": "Ca3Ni2In2", "space_group": "Pbcm", "property": "electric field gradients and quadrupole couplings", "method": {"name": "r²SCAN", "program": "our DFT code", "known_error": "In our tests on 74 crystals, 83 quadrupole couplings of various elements lay typically 10% from the measured ones, and within 25% four times in five, though small ones can be far off."}, "notes": ["The gradients are for atoms at rest. Vzz is the tensor's principal value of largest size. A coupling is the size of eQVzz/h, for the isotope's tabulated quadrupole moment Q (Stone, IAEA, INDC(NDS)-0833, 2021). A site's number counts its element's sites in the structure's order.", "Spin–orbit coupling is left out, which can move the gradients at and beside In. In our tests it moved some heavy elements' by next to nothing, and Bi's in Bi₂Se₃ by over half.", "The gradient at Ni is less sure than the known error says. In our repeats of gradients over 0.3 × 10²¹ V/m² that passed our other checks, our DFT code's and VASP's sizes differed by over a quarter at 17 of 48 sites of Ni and 12 of 44 of Ir, against 4% of all others."], "caution": "Some of these results are doubtful; see the notes after them.", "values": {"sites": {"Ca1": {"Vzz_1e21_V_per_m2": 1.69, "asymmetry": 0.82, "isotope": "43Ca", "quadrupole_coupling_size_MHz": 1.66, "highest_NQR_line_MHz": 0.331}, "Ca2": {"Vzz_1e21_V_per_m2": 2.48, "asymmetry": 0.96, "isotope": "43Ca", "quadrupole_coupling_size_MHz": 2.45, "highest_NQR_line_MHz": 0.472}, "Ni": {"Vzz_1e21_V_per_m2": -3.01, "asymmetry": 0.58, "isotope": "61Ni", "quadrupole_coupling_size_MHz": 11.8, "highest_NQR_line_MHz": 6.22}, "In1": {"Vzz_1e21_V_per_m2": -9.85, "asymmetry": 0.01, "Vzz_axis": "at 21° to its shortest bond (to Ni)", "isotope": "115In", "quadrupole_coupling_size_MHz": 184, "highest_NQR_line_MHz": 30.6}, "In2": {"Vzz_1e21_V_per_m2": 12.6, "asymmetry": 0.51, "Vzz_axis": "at 86° to its shortest bond (to Ni)", "isotope": "115In", "quadrupole_coupling_size_MHz": 235, "highest_NQR_line_MHz": 38.3}}}, "structure": {"cell": {"a": 5.883, "b": 8.283, "c": 13.563}, "sites": [["Ca", "4d", 0.1432, 0.2424, 0.25], ["Ca", "8e", 0.3462, 0.6038, 0.5955], ["Ni", "8e", 0.1203, 0.53, 0.0862], ["In", "4c", 0.1359, 0.25, 0], ["In", "4d", 0.3368, 0.5905, 0.25]], "relaxed_in": "r²SCAN", "starting_structure": "a calculated one from the Alexandria database"}, "ground_state": {"method": "r²SCAN", "program": "our DFT code", "energy_above_hull_meV_per_atom": 37, "magnetic_order": "none"}, "notes_on_the_results": {"notes": ["By Löwdin's projections, In1's p orbital along the axis of Vzz holds 0.93 electrons, and the two across it 0.91 each on average; In2's p orbital along the axis of Vzz holds 0.86 electrons, and the two across it 0.99 each on average. These counts move charge from anions to cations, so they compare only between sites with like neighbours, and to about 0.03 electron. In our tests an imbalance of under 0.2 electron followed the gradient poorly.", "At Ca1, Ca2 and Ni, a coarser mesh of k-points may change the gradient by up to a quarter, or by 0.04 × 10²¹ V/m² where it is small.", "Where the asymmetry is near 1, Vzz's sign and axis say little."]}, "run_times": {"this_property": ["Our DFT code, r²SCAN single point with electric field gradients, 2 runs (28 atoms): 37 s (105 k-points) and 49 s (150 k-points) on 16 vCPUs (Intel Xeon).", "Our DFT code, r²SCAN single point (28 atoms, 140 k-points): 71 s on 16 vCPUs (Intel Xeon).", "Together these used 42 vCPU-minutes."]}}